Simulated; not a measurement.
{"formula": "ScRhIrSn", "space_group": "I-4m2", "property": "plasma frequency and Fermi velocity", "method": {"name": "r²SCAN", "program": "The DFT code and BoltzTraP2 26.3.1", "known_error": "In our tests on 28 metals, its plasma frequencies missed the measured ones by 13% in the median and were mostly too high, most of all in the magnets Fe and FeSn, at 1.7 and 2.6 times the measured."}, "notes": ["BoltzTraP2 interpolated the bands from 288 irreducible k-points. The sums over the Fermi surface are at 300 K, without spin–orbit coupling. The plasma frequency is Drude's, unscreened. All electrons are taken to have one mean free path λ, which isn't calculated. Correlations that make electrons heavier are left out."], "caution": "Some of these results are doubtful; see the notes after them.", "structure": {"cell": {"a": 4.312, "c": 7.086}, "sites": [["Sc", "2a", 0, 0, 0], ["Rh", "2c", 0, 0.5, 0.25], ["Ir", "2d", 0, 0.5, 0.75], ["Sn", "2b", 0, 0, 0.5]], "relaxed_in": "r²SCAN", "starting_structure": "a calculated one from the Alexandria database"}, "values": {"plasma_frequency_eV": 5.06, "rms_fermi_velocity_1e5_m_per_s": 8.35, "resistivity_times_mean_free_path_1e-16_ohm_m2": 16.1, "lowest_plasma_frequency_eV": 2.39, "highest_plasma_frequency_eV": 8.1, "resistivity_times_mean_free_path_along_best_axis_1e-16_ohm_m2": 6.39, "resistivity_times_mean_free_path_along_worst_axis_1e-16_ohm_m2": 67.7}, "ground_state": {"method": "r²SCAN", "program": "dft", "energy_above_hull_meV_per_atom": 0, "magnetic_order": "none"}, "notes_on_the_results": {"notes": ["The plasma frequency is 2.39 eV in the ab plane and 8.10 along c, with a root mean square of 5.06. On their own k-mesh, these sums have 0.23 states per eV and atom at the Fermi level.", "The resistivity times λ is 67.7 × 10⁻¹⁶ Ω m² in the ab plane and 6.39 along c, with a harmonic mean of 16.1.", "Its free electrons move almost only along one direction. Such a metal often opens a gap by a Peierls distortion, which needs a larger cell or less symmetry than the relaxation allows."]}, "run_times": {"this_property": ["r²SCAN single point with band energies, 3 runs (4 atoms, 9×9×9 k-mesh): from 12 s (bands at 114 k-points) to 26 s (bands at 320 k-points) on 4 vCPUs (AMD EPYC), summing to 55 s.", "BoltzTraP2, band interpolation and Boltzmann transport, 2 runs (4 atoms, 4 bands): 7 s (114 irreducible k-points) and 10 s (288 irreducible k-points) on 4 vCPUs (Intel Xeon).", "Together these used 4.8 vCPU-minutes."]}}